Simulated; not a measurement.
{"formula": "MnZrS4", "space_group": "P2/m", "property": "band gap and magnetic moments under pressure", "method": {"name": "r²SCAN+rVV10, from cells of slightly less and more volume with the shape and atoms relaxed, at 0 K", "program": "dft", "known_error": "In our tests of r²SCAN on nine mostly stiff crystals without moments, the gap's dE/d ln V was on average 1.0 eV from the measured one and its dE/dP 7 meV per GPa, though a soft crystal's error per GPa can be many times that, and those tests say nothing of a magnet's slopes."}, "notes": ["Its molecules, chains or layers are only weakly bound to one another, so the modulus, and any slope per GPa, is rough.", "The remaining notes are on the crystal's structure and ground state.", "Without a U, the gap in r²SCAN+rVV10 of a compound with moments on an open d shell can be several times too narrow.", "r²SCAN+rVV10 can choose the wrong magnetic order, or give one to a crystal that really has none."], "caution": "Some of these results are doubtful; see the notes after them.", "structure": {"cell": {"a": 6.035, "b": 3.533, "c": 5.752, "beta": 89.4}, "sites": [["Mn", "1a", 0, 0, 0], ["Zr", "1e", 0.5, 0.5, 0], ["S", "2m", 0.312, 0, 0.2514], ["S", "2n", 0.1443, 0.5, 0.765]], "relaxed_in": "r²SCAN+rVV10", "starting_structure": "a calculated one from the Alexandria database"}, "values": {"gap_slope_with_pressure_meV_per_GPa": null, "gap_slope_with_log_volume_eV": null, "least_direct_gap_slope_with_log_volume_eV": null, "log_moment_slope_with_log_volume": 0.26, "hydrostatic_bulk_modulus_GPa": 29.3}, "ground_state": {"method": "r²SCAN+rVV10", "program": "dft", "energy_above_hull_meV_per_atom": 106, "band_gap_eV": 0.48, "magnetic_order": "antiferromagnetic"}, "notes_on_the_results": {"notes": ["With 2% less and more volume (steps of 0.02 in ln V), and the shape and atoms relaxed, in the same magnetic order, the pressure changes by +0.65 and −0.52 GPa, which is a bulk modulus of 29.3 GPa. Each 1% of volume changes a by 0.14%, b by 0.12% and c by 0.74%, and the angles too.", "The r²SCAN+rVV10 gap changes by −52 meV when squeezed and by +24 meV when stretched. Those make no single slope. The squeezed side alone gives a dE/d ln V of 2.62 eV and the stretched side 1.18, and neither counts as a result.", "The least direct gap changes by −79 meV when squeezed and by +47 meV when stretched. Those make no single slope. The squeezed side alone gives a dE/d ln V of 3.95 eV and the stretched side 2.36, and neither counts as a result.", "The integral of the spin density's size, which is 0.65 μB per atom, changes by −0.54% when squeezed and by +0.50% when stretched, so d ln m/d ln V is 0.26."]}, "run_times": {"this_property": ["r²SCAN+rVV10 relaxation in a fixed cell, 9 runs (12 atoms, 160 k-points, spin-polarised): from 15 s (1 step) to 59 s (4 steps) on 16 vCPUs, summing to 4.1 min.", "r²SCAN+rVV10 single point with band energies, 3 runs (12 atoms, 160 k-points, spin-polarised): from 14 s (bands at 48 k-points) to 21 s (bands at 43 k-points) on 16 vCPUs (Intel Xeon), summing to 54 s.", "Together these used 80 vCPU-minutes."]}}